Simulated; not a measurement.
{"formula": "AlN", "space_group": "P6_3mc", "property": "the thermal expansion, the Grüneisen parameter, and the volume and bulk modulus when warm", "method": {"name": "quasi-harmonic phonons, starting from the crystal as relaxed in r²SCAN", "program": "The DFT code; the learned potential PET-OMAD; the learned potential PET-MAD; the learned potential PET-OMat", "settings": {"functional": "PBEsol", "axes": true}, "run_in": "PBEsol", "by_quantity": ["bulk modulus: PBEsol, Reuss's bound at 300 K, on the crystal relaxed again in that", "Grüneisen parameter: PBEsol, quasi-harmonic to first order, at 300 K, on the crystal relaxed again in that", "heat capacity: PBEsol, quasi-harmonic to first order, at constant pressure, with the electrons' part, if any, at 300 K, on the crystal relaxed again in that", "linear thermal expansion: PBEsol, quasi-harmonic to first order, at 300 K, on the crystal relaxed again in that; a mean over directions", "mean linear thermal expansion: PBEsol, quasi-harmonic to first order, on the crystal relaxed again in that; a mean over directions"], "in_general": "Phonons at a few wavevectors are calculated with the crystal pulled and pushed, after relaxing it in the chosen functional. Grüneisen's relation gives the expansion, at the volume of 0 K. Further anharmonicity and magnetic disorder are left out. For 50 simple crystals at 300 K, PBEsol and r²SCAN were typically 5–10% off measurement, and one time in ten a quarter off (Adachi, 2009; Corruccini and Gniewek, 1961; others). The DFT code gives the forces and stresses. Our own scripts take the compliance and the phonons by finite differences, and sum over the modes. Learned potentials, on structures that they relaxed, usually guide the choice of wavevectors and swelling.", "caveats": ["Learned potentials only chose its wavevectors and screened its stability.", "This first-order formula was chosen here over the full quasi-harmonic one because it matched measured expansions better, and this crystal may have been among those compared."]}, "caution": "Some of these results are doubtful; see the notes after them.", "values": {"mean_linear_thermal_expansion_at_300_K_by_PBEsol_in_10⁻⁶/K": 3.2, "mean_linear_thermal_expansion_from_300_to_1000_K_by_PBEsol_in_10⁻⁶/K": 5.1, "mean_Grüneisen_parameter_at_300_K_by_PBEsol": 0.76, "thermal_pressure_coefficient_at_300_K_by_PBEsol_in_MPa/K": 1.85, "Reuss_bulk_modulus_at_300_K_by_PBEsol_in_GPa": "194.6 (and 200.3 at 0 K without vibrations)", "heat_capacity_at_constant_pressure_at_300_K_by_PBEsol_in_J/(K·mol_of_atoms)": 15.5, "volume_at_300_K_with_vibrations_by_PBEsol_in_Å³_per_atom": "10.56 (and 10.46 without them)", "mean_linear_thermal_expansion_at_300_K_in_the_full_quasi-harmonic_approximation_by_PBEsol_in_10⁻⁶/K": 3.2, "share_of_the_positive_part_of_the_expansion_at_300_K_that_modes_with_a_negative_Grüneisen_parameter_cancel_by_PBEsol_in_%": 3, "thermal_expansion_along_a_at_300_K_by_PBEsol_in_10⁻⁶/K": 3.3, "thermal_expansion_along_b_at_300_K_by_PBEsol_in_10⁻⁶/K": 3.3, "thermal_expansion_along_c_at_300_K_by_PBEsol_in_10⁻⁶/K": 2.8, "lowest_thermal_expansion_in_any_direction_at_300_K_by_PBEsol_in_10⁻⁶/K": 2.8, "highest_thermal_expansion_in_any_direction_at_300_K_by_PBEsol_in_10⁻⁶/K": 3.3}, "structure": {"cell": {"a": 3.107, "c": 4.978}, "sites": [["Al", "2b", "1/3", "2/3", 0], ["N", "2b", "1/3", "2/3", 0.3816]], "relaxed_in": "r²SCAN", "starting_structure": "a measured one from the Crystallography Open Database"}, "notes_on_the_results": {"notes": ["Thermal expansion, quasi-harmonic to first order, in the DFT code with PBEsol, after relaxing the crystal again in that method, to 10.46 Å³ per atom. The phonons are frozen waves at 4 special wavevectors, in supercells of up to 16 atoms, with the crystal pulled and pushed by up to 0.8%. As a check, another set that samples the zone more coarsely (4 special wavevectors, in supercells of up to 16 atoms) gives a mean coefficient of 3.3 × 10⁻⁶/K and a mean Grüneisen parameter of 0.79. Along an axis the two sets differ by up to 0.2. Both sets were chosen by the learned potentials PET-OMAD and PET-MAD, which give 3.6 and 3.9 × 10⁻⁶/K for the mean coefficient, on structures that the potentials relaxed and DFT didn't.", "At 300 K the mean linear coefficient is 3.2 × 10⁻⁶/K: 3.3 across c and 2.8 along c. The mean coefficient is 0.2 at 100 K, 1.6 at 200 K, 4.2 at 400 K, 4.8 at 500 K, 5.4 at 700 K, 5.8 at 1000 K and 6.0 at 1300 K, and averages 5.1 from 300 to 1000 K. The modes and the stiffness are kept as at 0 K, so a real crystal's coefficient usually rises further when hot.", "At 300 K the coefficient is the mean Grüneisen parameter, 0.76, times the heat capacity, 2.43 J/(K cm³), over three times the bulk modulus, 195.2 GPa by Reuss's bound, all at the volume that zero-point motion gives at 0 K. The first two multiply to the thermal pressure coefficient, by which the pressure rises at fixed volume: 1.85 MPa/K. The full quasi-harmonic approximation, which lets the crystal soften as it swells and here, as a simplification, takes each frequency as a straight line in the strain, gives 3.2 × 10⁻⁶/K, and in insulators tends to overshoot.", "The lowest third of the modes, at 275 cm⁻¹ on average and with 75% of their kinetic energy on Al, have a Grüneisen parameter of 0.20, and add 0.4 × 10⁻⁶/K to the mean coefficient. For the middle third (551 cm⁻¹, 56% on Al) those are 1.17 and 1.5, and for the highest (706 cm⁻¹, 81% on N) 1.36 and 1.3. In the coarser set of wavevectors the parameters differ from these by up to 0.04, and the frequencies by up to 4%. Modes with a negative Grüneisen parameter cancel 3% of what the rest adds. In the coarser set that share is 3%.", "If the cell were held, the thermal pressure would grow by 1.96 across c and 1.65 along c, in MPa/K. The compliances that turn that into strain, at the volume of 0 K, are S₁₁ + S₁₂ = 2.26, S₁₃ = −0.67 and S₃₃ = 3.27 per TPa.", "Zero-point motion changes the static crystal's volume by +0.82%, and warming to 300 K by a further +0.10%, which makes 10.56 Å³ per atom. That takes the bulk modulus from the static crystal's 200.3 GPa to 194.6. The heat capacity at 300 K is 15.4 J/(K·mol of atoms) at constant volume, and 15.5 at constant pressure.", "The calculated modes' frequencies follow, in cm⁻¹ at the volume of 0 K, with each one's Grüneisen parameter under an even pressure in brackets. At q = (0, 0, 1/4), which stands for 6.2% of the zone: 2 × 95 (0.14), 177 (1.11), 2 × 220 (0.02), 472 (1.02), 2 × 644 (1.62), 2 × 653 (1.49), 747 (1.05), 848 (1.02). At q = (1/4, 0, 1/4), which stands for 37.5% of the zone: 187 (−0.20), 192 (−0.04), 281 (0.14), 352 (0.98), 355 (0.64), 463 (1.03), 622 (1.46), 645 (1.62), 654 (1.58), 662 (1.43), 734 (1.15), 828 (1.08). At q = (1/2, 0, 1/4), which stands for 18.8% of the zone: 246 (−0.17), 264 (−0.10), 324 (0.14), 337 (0.39), 532 (0.86), 542 (1.23), 625 (1.49), 645 (1.63), 656 (1.68), 662 (1.31), 714 (1.25), 722 (1.13). At q = (1/4, 1/4, 1/4), which stands for 37.5% of the zone: 247 (−0.21), 316 (0.40), 343 (0.29), 389 (0.54), 467 (1.01), 517 (1.03), 616 (1.57), 634 (1.39), 671 (1.48), 679 (1.52), 700 (1.32), 747 (1.15). Here q is in the reciprocal axes of the conventional cell.", "In DFT the crystal is stable at the wavevectors that were calculated, near the volume that zero-point motion gives it, and hasn't been tested elsewhere. It is stable throughout the zone in the learned potentials PET-OMAD, PET-MAD and PET-OMat, on structures that the potentials relaxed and DFT didn't. Left out are defects, melting and other changes of phase, and any anharmonicity beyond the modes' shift with strain."]}, "run_times": {"this_calculation": ["PBEsol single point, 150 runs: from 1 s (4 atoms, 320 k-points) to 15 s (16 atoms, 64 k-points) on 4 vCPUs, summing to 17 min.", "PBEsol relaxation (4 atoms, 320 k-points, 4 steps): 3 s on 4 vCPUs (Intel Xeon).", "The learned potential PET-OMAD, relaxation, and quasi-harmonic phonons in supercells (4-atom unit cell): 85 s on 4 vCPUs (AMD EPYC).", "The learned potential PET-MAD, relaxation, and quasi-harmonic phonons in supercells (4-atom unit cell): 1.9 min on 4 vCPUs (AMD EPYC).", "The learned potential PET-OMat, relaxation, and quasi-harmonic phonons in supercells (4-atom unit cell): 80 s on 4 vCPUs (AMD EPYC).", "Together these used 87 vCPU-minutes."]}}